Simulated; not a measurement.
{"formula": "Ba3Sr3Sb2P4", "space_group": "P-62m", "property": "electric field gradients and quadrupole couplings", "method": {"name": "r²SCAN+rVV10", "program": "dft", "known_error": "In our tests on 74 crystals, 83 quadrupole couplings of various elements lay typically 10% from the measured ones, and within 25% four times in five, though small ones can be far off."}, "notes": ["The gradients are for atoms at rest. Vzz is the tensor's principal value of largest size. A coupling is the size of eQVzz/h, for the isotope's tabulated quadrupole moment Q (Stone, IAEA, INDC(NDS)-0833, 2021).", "Spin–orbit coupling is left out, which can move the gradients at and beside Sb. In our tests it moved some heavy elements' by next to nothing, and Bi's in Bi₂Se₃ by over half.", "The remaining notes are on the crystal's structure and ground state.", "Without spin–orbit coupling, a narrow gap in r²SCAN+rVV10 of a compound of Sb, Te, Hg or Tl can be too wide as well as too narrow.", "With spin–orbit coupling a gap in r²SCAN+rVV10 is usually too narrow, so it needn't be nearer the real one than the gap without."], "values": {"sites": {"Ba": {"Vzz_1e21_V_per_m2": -6.47, "asymmetry": 0.68, "isotope": "137Ba", "quadrupole_coupling_size_MHz": 36.9, "highest_NQR_line_MHz": 19.8}, "Sr": {"Vzz_1e21_V_per_m2": 2.09, "asymmetry": 0.07, "isotope": "87Sr", "quadrupole_coupling_size_MHz": 15.4, "highest_NQR_line_MHz": 2.56}, "Sb": {"Vzz_1e21_V_per_m2": 43.6, "asymmetry": 0.0, "Vzz_axis": "along c (towards a neighbouring Sb)", "isotope": "121Sb", "quadrupole_coupling_size_MHz": 573, "highest_NQR_line_MHz": 172}, "P": {"Vzz_1e21_V_per_m2": 12.1, "asymmetry": 0.0}}}, "structure": {"cell": {"a": 8.475, "c": 6.476}, "sites": [["Ba", "3f", 0.3776, 0, 0], ["Sr", "3g", 0.6697, 0, 0.5], ["Sb", "2e", 0, 0, 0.2197], ["P", "4h", "1/3", "2/3", 0.3216]], "relaxed_in": "r²SCAN+rVV10", "starting_structure": "a calculated one from the Open Quantum Materials Database"}, "ground_state": {"method": "r²SCAN+rVV10", "program": "dft", "energy_above_hull_meV_per_atom": 35, "magnetic_order": "none"}, "notes_on_the_results": {"notes": ["By Löwdin's projections, Sb's p orbital along the axis of Vzz holds 0.93 electrons, and the two across it 1.42 each on average. These counts move charge from anions to cations, so they compare only between sites with like neighbours, and to about 0.03 electron. In our tests such counts followed large changes of a gradient, but not always those of about 10%."]}, "run_times": {"this_property": ["r²SCAN+rVV10 single point with electric field gradients (12 atoms, 150 k-points): 29 s on 4 vCPUs (AMD EPYC).", "r²SCAN+rVV10 single point (12 atoms, 150 k-points): 35 s on 4 vCPUs (AMD EPYC).", "Together these used 4.3 vCPU-minutes."]}}